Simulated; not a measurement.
{"formula": "BaHf15O31", "space_group": "P1", "property": "Bader charges", "method": {"name": "r²SCAN, with Bader's analysis of the density", "program": "our DFT code", "known_error": "In our tests on over 100 crystals, our DFT code's and VASP's mean charges of an element differed by 0.01 e in the median, and by about 0.3 e at most, in perchlorates, where our DFT code's match a calculation with all the electrons."}, "notes": ["Sites are numbered by element in the order of the structure's list, and are given only where an element's atoms differ by 0.05 e or more.", "A Bader charge is not an oxidation state: in a salt it's usually smaller, and in an alloy it also counts how the atoms share the space.", "Our own script averages the atoms' charges, and gives any maximum of the density on a bond between two like atoms of a non-metal or metalloid to those atoms.", "The values leave out spin–orbit coupling.", "The remaining notes are on the crystal's structure and ground state.", "The gap in r²SCAN is typically 20 to 30% too narrow, by our tests."], "structure": {"cell": {"a": 6.923, "b": 7.924, "c": 10.324, "alpha": 89.84, "beta": 89.29, "gamma": 87.43}, "sites": [["Ba", "1a", -0.0027, 0.0059, 0.0031], ["Hf", "1a", 0.2227, 0.7656, 0.2707], ["Hf", "1a", 0.233, 0.7459, 0.7498], ["Hf", "1a", 0.2353, 0.3298, 0.2984], ["Hf", "1a", 0.2357, 0.3285, 0.8072], ["Hf", "1a", 0.4611, 0.0271, 0.5502], ["Hf", "1a", 0.4773, 0.0281, 0.0622], ["Hf", "1a", 0.4882, 0.5879, 0.0178], ["Hf", "1a", 0.4949, 0.5731, 0.5069], ["Hf", "1a", 0.6999, 0.83, 0.791], ["Hf", "1a", 0.7224, 0.2699, 0.7695], ["Hf", "1a", 0.7262, 0.2737, 0.2606], ["Hf", "1a", 0.7374, 0.8338, 0.3029], ["Hf", "1a", 0.9683, 0.5137, 0.5537], ["Hf", "1a", 0.9695, 0.5161, 0.0502], ["Hf", "1a", 0.9806, 0.0805, 0.5165], ["O", "1a", 0.0099, 0.3067, 0.1718], ["O", "1a", 0.0134, 0.8917, 0.3857], ["O", "1a", 0.0174, 0.2872, 0.6612], ["O", "1a", 0.185, 0.5697, 0.9068], ["O", "1a", 0.186, 0.9556, 0.6386], ["O", "1a", 0.1895, 0.5525, 0.4101], ["O", "1a", 0.2362, 0.9704, 0.1658], ["O", "1a", 0.2618, 0.1459, 0.4376], ["O", "1a", 0.2653, 0.546, 0.1522], ["O", "1a", 0.2676, 0.5337, 0.6483], ["O", "1a", 0.2913, 0.1513, 0.9345], ["O", "1a", 0.4215, 0.8083, 0.9002], ["O", "1a", 0.4421, 0.2077, 0.6844], ["O", "1a", 0.4442, 0.8047, 0.4063], ["O", "1a", 0.4462, 0.2313, 0.1784], ["O", "1a", 0.5053, 0.7849, 0.6535], ["O", "1a", 0.5181, 0.3948, 0.3759], ["O", "1a", 0.5174, 0.4139, 0.8718], ["O", "1a", 0.5326, 0.7811, 0.1573], ["O", "1a", 0.6711, 0.0505, 0.896], ["O", "1a", 0.6885, 0.06, 0.4167], ["O", "1a", 0.6939, 0.4562, 0.6299], ["O", "1a", 0.6959, 0.4599, 0.1226], ["O", "1a", 0.741, 0.0438, 0.1695], ["O", "1a", 0.7679, 0.0336, 0.6592], ["O", "1a", 0.7695, 0.6435, 0.4387], ["O", "1a", 0.7738, 0.6801, 0.9421], ["O", "1a", 0.9336, 0.3089, 0.4139], ["O", "1a", 0.9377, 0.3285, 0.8996], ["O", "1a", 0.9452, 0.7107, 0.7015], ["O", "1a", 0.9495, 0.7207, 0.1812]], "relaxed_in": "r²SCAN", "starting_structure": "a calculated one from the Open Quantum Materials Database"}, "values": {"mean_charges_e": {"Ba": 1.53, "Hf": 2.72, "O": -1.36}, "charges_of_unlike_sites_e": {"Hf1": 2.71, "Hf2": 2.65, "Hf3": 2.74, "Hf4": 2.7, "Hf5": 2.72, "Hf6": 2.71, "Hf7": 2.73, "Hf8": 2.72, "Hf9": 2.66, "Hf10": 2.73, "Hf11": 2.74, "Hf12": 2.74, "Hf13": 2.74, "Hf14": 2.74, "Hf15": 2.73, "O1": -1.35, "O2": -1.35, "O3": -1.39, "O4": -1.4, "O5": -1.36, "O6": -1.4, "O7": -1.33, "O8": -1.34, "O9": -1.39, "O10": -1.36, "O11": -1.32, "O12": -1.4, "O13": -1.34, "O14": -1.4, "O15": -1.32, "O16": -1.37, "O17": -1.34, "O18": -1.35, "O19": -1.39, "O20": -1.38, "O21": -1.39, "O22": -1.35, "O23": -1.34, "O24": -1.37, "O25": -1.39, "O26": -1.35, "O27": -1.36, "O28": -1.38, "O29": -1.38, "O30": -1.37, "O31": -1.37}, "mean_basin_volumes_Å3": {"Ba": 21.9, "Hf": 10.0, "O": 12.7}}, "ground_state": {"method": "r²SCAN", "program": "our DFT code", "energy_above_hull_meV_per_atom": 91, "magnetic_order": "none"}, "run_times": {"this_property": ["Our DFT code, r²SCAN single point with Bader charges (47 atoms, 72 k-points): 1.8 min on 16 vCPUs (AMD EPYC)."]}}